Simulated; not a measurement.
{"formula": "BaSrInSbO6", "space_group": "F-43m", "property": "orbital make-up of the electronic states", "method": {"name": "r²SCAN, with Löwdin's projections of the states", "program": "our DFT code", "known_error": "In our tests on 61 crystals, our DFT code and VASP agreed within 0.05 eV on a centre and 1 point on a share nine times in ten, but another choice of orbitals often changes a share by 10 to 60% of itself, and typically moves a centre by 0.1 eV, or by 0.3 for an early metal's d and 0.7 for a metal's p."}, "notes": ["Our DFT code projects the states on free atoms' orbitals, made orthogonal by Löwdin's method, and our own script averages over energy, so counts and shares are approximate.", "A shell's centre is the mean energy of the middle 80% of its filled states, over all its element's atoms, and its marks are the means around their 10% and 90% points. Its count includes its share of the bonds, so a formally empty shell has one too.", "What a shell has below the lowest energy that is counted, as in the 2s bands of N, O and F, is left out, so its count can be short.", "Energies are from the valence-band top, and states are counted down to −12 eV, or −17 for Ba 5p, In 5s and Sb 5s. A shell may have gaps between its marks, so its centre is a mean and needn't be a level. Weight in a distant band can pull a mark far out, and the centre too.", "The shares of the highest filled and the lowest empty state are means over any states that are degenerate with them. Those within 0.3 eV can differ, since a flatter band nearby can outweigh that state.", "The rest of the states lies in shells that aren't named, such as most elements' outer s, or in no orbital, as between the atoms. Most metals' empty p shells aren't projected on, so their neighbours' counts and shares take in part of that weight.", "The empty d shells of Ba and Sr are projected on for the shares, and not for the counts.", "The d shells of Ba and Sr are wide enough to take in part of the neighbours' states, so their weight in the filled states can be too high.", "These states are calculated without spin–orbit coupling, which would split Ba 5p, In 5p and Sb 5p.", "The remaining notes are on the crystal's structure and ground state.", "The gap of an oxide of Zn, Cd, In or tetravalent Sn in r²SCAN is often half the real one."], "structure": {"cell": {"a": 8.221}, "sites": [["Ba", "4a", 0, 0, 0], ["Sr", "4b", 0.5, 0.5, 0.5], ["In", "4c", 0.25, 0.25, 0.25], ["Sb", "4d", 0.75, 0.75, 0.75], ["O", "24g", 0.5095, 0.25, 0.25]], "relaxed_in": "r²SCAN", "starting_structure": "a calculated one from the Materials Project"}, "values": {"filled_shells": {"Ba 5p": {"electrons_per_atom": 5.9, "centre_eV": -10.23, "lower_mark_eV": -10.4, "upper_mark_eV": -9.0}, "In 5s": {"electrons_per_atom": 0.5, "centre_eV": -5.73, "lower_mark_eV": -8.2, "upper_mark_eV": -2.8}, "In 5p": {"electrons_per_atom": 0.8, "centre_eV": -3.61, "lower_mark_eV": -7.2, "upper_mark_eV": -1.5}, "Sb 5s": {"electrons_per_atom": 0.6, "centre_eV": -7.71, "lower_mark_eV": -9.7, "upper_mark_eV": -6.2}, "Sb 5p": {"electrons_per_atom": 1.1, "centre_eV": -4.36, "lower_mark_eV": -5.8, "upper_mark_eV": -2.4}, "O 2p": {"electrons_per_atom": 5.2, "centre_eV": -1.78, "lower_mark_eV": -4.9, "upper_mark_eV": -0.5}}, "shares_within_0.3_eV_of_the_valence_band_top_percent": {"O 2p": 97, "Sr 4d": 1, "Ba 5d": 1, "the rest": 1}, "shares_within_0.3_eV_of_the_conduction_band_bottom_percent": {"In 5s": 33, "Sb 5s": 27, "O 2p": 8, "the rest": 31}, "shares_of_the_highest_filled_state_percent": {"O 2p": 99, "the rest": 1}, "shares_of_the_lowest_empty_state_percent": {"In 5s": 35, "Sb 5s": 28, "O 2p": 4, "the rest": 34}}, "ground_state": {"method": "r²SCAN", "program": "our DFT code", "energy_above_hull_meV_per_atom": 24, "magnetic_order": "none"}, "notes_on_the_results": {"notes": ["The highest energy at which Ba 5p holds most of the states is −10.01 eV, and the next band begins 0.95 eV above that."]}, "run_times": {"this_property": ["Our DFT code, r²SCAN single point with density of states, 2 runs (10 atoms, 6×6×6 k-mesh, 12×12×12 k-mesh for the density of states): 9 s each on 16 vCPUs (AMD EPYC).", "Of these, the runs added for the analysis of the shells (methods run: r²SCAN) used 2.4 vCPU-minutes.", "Of these, the runs added for the analysis of the band edges (methods run: r²SCAN) used 2.4 vCPU-minutes.", "A calculation may also rest on runs that weren't added for it."]}}